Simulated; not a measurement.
{"formula": "ZnIn2O4", "space_group": "Pnma", "property": "elastic stiffness", "method": {"name": "r²SCAN, from the stresses under strains of about 1% with the atoms relaxed, at 0 K", "program": "dft", "known_error": "In our tests of r²SCAN on semiconductors and insulators without moments, the bulk modulus was typically 6% from the measured one (167 crystals), and the shear modulus 4%, mostly too high (57)."}, "notes": ["The constants are the independent ones, in Voigt's notation, with x along a and y in the plane of a and b.", "The first three moduli are a polycrystal's, as Hill's means of Reuss's and Voigt's bounds, and they give the sound speeds and the Debye temperature. The hydrostatic bulk modulus is a single crystal's, in the limit of zero pressure. The minimum conductivity is Cahill's estimate of what vibrations alone would carry in the same solid fully disordered, at high temperature, and isn't the crystal's.", "An elastically stable crystal can still have unstable vibrations.", "The remaining notes are on the crystal's structure and ground state.", "The gap of an oxide of Zn, Cd, In or tetravalent Sn in r²SCAN is often half the real one."], "caution": "Some of these results are doubtful; see the notes after them.", "values": {"bulk_modulus_GPa": 117, "shear_modulus_GPa": 42.3, "young_modulus_GPa": 113, "poisson_ratio": 0.34, "elastically_stable": true, "elastic_constants_GPa": {"C11": 265, "C12": 92.3, "C13": 95.0, "C22": 232, "C23": 49.4, "C33": 145, "C44": 14.2, "C55": 57.7, "C66": 42.7}, "density_g_per_cm3": 6.62, "hydrostatic_bulk_modulus_GPa": 110, "bulk_modulus_bounds_GPa": [110, 124], "shear_modulus_bounds_GPa": [34.7, 50.0], "universal_anisotropy_index": 2.3, "bulk_over_shear_modulus": 2.77, "young_moduli_along_x_y_z_GPa": [186, 197, 110], "linear_compressibilities_along_x_y_z_per_TPa": [0.87, 2.83, 5.36], "longitudinal_sound_speed_km_per_s": 5.12, "transverse_sound_speed_km_per_s": 2.53, "mean_sound_speed_km_per_s": 2.84, "debye_temperature_K": 361, "minimum_lattice_thermal_conductivity_W_per_m_K": 1.0}, "structure": {"cell": {"a": 10.41, "b": 3.284, "c": 10.536}, "sites": [["Zn", "4c", 0.1307, 0.25, 0.0833], ["In", "4c", 0.1115, 0.25, 0.4178], ["In", "4c", 0.139, 0.25, 0.7852], ["O", "4c", 0.0244, 0.25, 0.6132], ["O", "4c", 0.2261, 0.25, 0.2425], ["O", "4c", 0.261, 0.25, 0.9615], ["O", "4c", 0.4591, 0.25, 0.3746]], "relaxed_in": "r²SCAN", "starting_structure": "a calculated one from the Alexandria database"}, "ground_state": {"method": "r²SCAN", "program": "dft", "energy_above_hull_meV_per_atom": 73, "magnetic_order": "none"}, "notes_on_the_results": {"notes": ["The crystal is so anisotropic that its polycrystal's shear modulus, and what follows from that, is only a rough guide.", "The remaining notes are on the crystal's structure and ground state.", "Another structure of this formula, one from the Materials Project in space group Fd-3m, lies 40 meV per atom below the crystal."]}, "run_times": {"this_property": ["r²SCAN relaxation in a fixed cell for the elastic constants, 7 runs (28 atoms, 48 k-points): from 11 s (1 step) to 43 s (5 steps) on 16 vCPUs, summing to 2.6 min."]}}